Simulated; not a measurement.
{"material": "YC₂ on ZnTe(001)", "family": "metallic compounds on III–V and II–VI semiconductors", "design": {"semiconductor": "ZnTe", "face": "(001)", "contact": "YC2"}, "name": "YC₂ on ZnTe(001)", "semiconductor": "ZnTe", "semiconductor_face": "(001)", "contact": "YC2", "contact_structure": "relaxed from COD 1532420", "contact_space_group": "I4/mmm", "spin": "none, so any magnetic order is left out", "terminating_element": null, "segregated_element": null, "method": "Periodic cells of alternating semiconductor and contact, each with two interfaces and its own orientation of the contact, which takes the strain. The learned potential PET-MAD chose each cell's endings and arrangement. Our DFT code then relaxed all but the semiconductor's middle in r²SCAN (PAW, 480 eV). A barrier joins r²SCAN's Fermi level to the bulk's HSE06 band edges through the electrostatic potential in that middle, with spin–orbit coupling in the valence edge. It and the interface energy are means of the cell's two interfaces. The interface energy is against the bulk semiconductor and the strained contact, whose strain energy is the learned potential's, at the chemical potentials given, which are in the middle of any range that is left free, and against the pure element for any added atoms. That with no reservoir has each cell at the potentials that favour it least, of those that the two crystals allow. A relaxation has settled once its forces are under 0.12 eV/Å and the next step promises under 0.03 eV, or once they are under 0.35 eV/Å and two steps have gained under 0.03 eV.", "check_against_measurements": {"summary": "This method failed its comparison with measurements on such contacts. Against 47 published barriers of cleanly laid contacts on III–V crystals, nearly all pure metals and two on an antimony-covered face, it was 0.30 eV off (root mean square), and 0.19 eV too low on average. The difference between two contacts on one crystal was 0.22 eV off, which is worse than the 0.17 eV of predicting none, though the difference between two semiconductors under one metal did beat that. These compounds, the ordered alloys and interface energies are unchecked. So these values are this method's, and aren't known to be a real contact's.", "properties": {}}, "notes": ["every interface is clean and at 0 K; the search lets the outer 3 to 4 Å of each crystal mix, which for a reactive metal can take up most or all of the contact, as that may be only 11 Å thick", "the search is short and can miss the lowest arrangement, and the barriers have no image lowering or band bending", "the k-mesh is shifted to leave out the zone's centre, so states at a band's very edge aren't sampled; a negative barrier means that the Fermi level lies in the band, and its size is rough", "VASP supplied the band edges' small steps from the k-mesh to the true extrema, and the spin–orbit shift", "the comparison with measurements above has no II–VI crystal; in a separate one, electron barriers on ZnS, ZnTe and CdTe were nearly 0.4 eV too low"], "caution": "Some of these results are doubtful; see the notes after them.", "electron_barrier_eV": 0.51, "hole_barrier_eV": 1.45, "hse06_band_gap_eV": 1.96, "interface_energy_J_per_m2": -0.58, "interface_energy_with_no_reservoir_J_per_m2": 0.23, "values_are": "means over the cells", "cells_without_a_result": 0, "barrier_standard_error_eV": 0.14, "barrier_standard_error_is": "from the difference between a cell's two interfaces", "chemical_potentials_against_the_elements_eV": {"Zn": -0.57, "Te": -0.57, "Y": -0.67, "C": -0.34}, "cells": [{"contact_face": "(101)", "contact_strains_percent": [0.9, -6.6], "area_angstrom2": 112.2, "formula": "C72Te56Y46Zn48", "electron_barrier_eV": 0.51, "hole_barrier_eV": 1.45, "interface_energy_J_per_m2": -0.58, "rough_electron_barriers_at_the_semiconductors_upper_and_lower_faces_from_the_field_in_its_middle_eV": [0.65, 0.37], "k_mesh": [4, 2, 1], "largest_force_eV_per_angstrom": 0.038, "relaxation_settled": true, "thickest_mixed_layer_angstrom": 1.5, "contact_atoms": 118, "contact_atoms_over_3.6_angstrom_from_the_semiconductors": 97, "structure_from_the_learned_potential": {"lattice_angstrom": [[4.324, 8.647, 0.0], [-8.647, 8.647, 0.0], [-1.181, -5.047, 42.294]], "species": ["Y", "Y", "Y", "Y", "Y", "Y", "Y", "Y", "Y", "C", "C", "C", "C", "C", "C", "C", "C", "C", "C", "C", "C", "C", "C", "C", "C", "C", "C", "Y", "Y", "Y", "Y", "Y", "Y", "Y", "Y", "Y", "Te", "Te", "Te", "Te", "Te", "Te", "Te", "Y", "Zn", "Zn", "Zn", "Zn", "Zn", "Te", "Te", "Zn", "Te", "Te", "Te", "Te", "Zn", "Zn", "Zn", "Zn", "Zn", "Zn", "Te", "Te", "Te", "Te", "Te", "Te", "Zn", "Zn", "Zn", "Zn", "Zn", "Zn", "Te", "Te", "Te", "Te", "Te", "Te", "Zn", "Zn", "Zn", "Zn", "Zn", "Zn", "Te", "Te", "Te", "Te", "Te", "Te", "Zn", "Zn", "Zn", "Zn", "Zn", "Zn", "Te", "Te", "Te", "Te", "Te", "Te", "Zn", "Zn", "Zn", "Zn", "Zn", "Zn", "Te", "Te", "Te", "Te", "Te", "Te", "Zn", "Zn", "Zn", "Zn", "Zn", "Zn", "Te", "Te", "Te", "Te", "Te", "Te", "Zn", "Zn", "Zn", "Zn", "Zn", "Zn", "Te", "Te", "Te", "Te", "Te", "Te", "Te", "Y", "Y", "Y", "Y", "Y", "Y", "Y", "Y", "Y", "C", "C", "C", "C", "C", "C", "C", "C", "C", "C", "C", "C", "C", "C", "C", "C", "C", "C", "Y", "Y", "Y", "Y", "Y", "Y", "Y", "Y", "Y", "C", "C", "C", "C", "C", "C", "C", "C", "C", "C", "C", "C", "C", "C", "C", "C", "C", "C", "Y", "Y", "Y", "Y", "Y", "Y", "Y", "Y", "Y", "C", "C", "C", "C", "C", "C", "C", "C", "C", "C", "C", "C", "C", "C", "C", "C", "C", "C"], "cartesian_positions_angstrom": [[2.296, 8.323, -18.685], [-1.554, 3.524, -18.657], [-1.108, 7.389, -18.651], [-0.617, 11.199, -18.627], [1.837, 4.425, -18.64], [-7.307, 9.212, -18.624], [-3.486, 14.036, -18.593], [-4.44, 6.364, -18.594], [-3.978, 10.22, -18.583], [1.1, 6.407, -17.508], [1.537, 10.278, -17.486], [0.643, 2.531, -17.462], [-4.224, 15.988, -17.41], [-1.853, 9.336, -17.401], [-5.199, 8.284, -17.391], [-2.307, 5.478, -17.402], [-4.7, 12.163, -17.342], [-1.334, 13.14, -17.334], [0.704, 7.464, -16.832], [0.274, 3.576, -16.746], [4.011, 8.378, -16.709], [1.158, 11.269, -16.696], [-5.587, 9.302, -16.64], [-2.672, 6.486, -16.626], [-2.218, 10.337, -16.608], [-5.095, 13.177, -16.599], [-1.727, 14.122, -16.567], [-0.483, 5.511, -15.747], [-1.003, 1.732, -15.717], [-0.052, 9.337, -15.7], [2.793, 6.504, -15.644], [-3.476, 8.432, -15.574], [-6.299, 11.188, -15.56], [-6.839, 7.448, -15.507], [-3.814, 4.506, -15.482], [-2.954, 12.233, -15.457], [-1.339, 3.852, -13.446], [-7.938, 9.547, -13.439], [0.588, 7.289, -13.399], [-4.641, 6.648, -13.358], [-4.118, 14.425, -13.203], [-4.235, 10.529, -13.202], [-0.412, 11.128, -13.201], [-2.007, 6.364, -11.98], [-6.408, 10.727, -11.658], [2.441, 6.484, -11.62], [1.715, 10.93, -11.573], [-2.306, 10.914, -11.441], [-2.286, 15.202, -11.438], [2.09, 4.288, -10.156], [2.279, 8.707, -10.147], [-4.247, 6.498, -10.14], [-2.032, 8.744, -9.972], [-6.466, 8.721, -9.916], [-2.242, 12.999, -9.874], [-2.21, 4.218, -9.785], [0.16, 8.636, -8.482], [-4.47, 12.997, -8.451], [-0.011, 0.046, -8.413], [-4.236, 8.71, -8.393], [0.059, 4.288, -8.41], [-0.082, 12.9, -8.274], [0.012, 2.164, -6.873], [0.022, 6.486, -6.943], [0.008, 10.729, -6.86], [-4.321, 6.506, -6.878], [-4.334, 10.857, -6.897], [-4.35, 15.152, -6.93], [-6.486, 6.486, -5.35], [-6.486, 10.809, -5.35], [2.162, 6.486, -5.35], [-2.162, 2.162, -5.35], [-2.162, 6.486, -5.35], [-2.162, 10.809, -5.35], [-6.486, 8.647, -3.822], [-6.486, 12.971, -3.822], [2.162, 8.647, -3.822], [-2.162, 4.324, -3.822], [-2.162, 8.647, -3.822], [-2.162, 12.971, -3.822], [-4.324, 4.324, -2.293], [-4.324, 8.647, -2.293], [-4.324, 12.971, -2.293], [4.324, 8.647, -2.293], [0.0, 4.324, -2.293], [0.0, 8.647, -2.293], [-4.324, 6.486, -0.764], [-4.324, 10.809, -0.764], [-4.324, 15.133, -0.764], [0.0, 2.162, -0.764], [0.0, 6.486, -0.764], [0.0, 10.809, -0.764], [-2.162, 2.162, 0.764], [-2.162, 6.486, 0.764], [-2.162, 10.809, 0.764], [-6.486, 6.486, 0.764], [-6.486, 10.809, 0.764], [2.162, 6.486, 0.764], [-2.162, 4.324, 2.293], [-2.162, 8.647, 2.293], [-2.162, 12.971, 2.293], [-6.486, 8.647, 2.293], [-6.486, 12.971, 2.293], [2.162, 8.647, 2.293], [4.324, 8.647, 3.822], [0.0, 4.324, 3.822], [0.0, 8.647, 3.822], [0.0, 12.971, 3.822], [-4.324, 8.647, 3.822], [-4.324, 12.971, 3.822], [0.0, 2.162, 5.35], [0.0, 6.486, 5.35], [0.0, 10.809, 5.35], [-4.324, 6.486, 5.35], [-4.324, 10.809, 5.35], [-4.324, 15.133, 5.35], [-6.476, 6.471, 6.912], [-6.458, 10.81, 6.876], [2.159, 6.533, 6.81], [2.153, 10.855, 6.846], [-2.16, 6.436, 6.831], [-2.185, 10.761, 6.884], [2.17, 8.688, 8.332], [2.117, 4.4, 8.329], [-2.119, 8.537, 8.392], [-2.213, 4.326, 8.448], [-2.227, 12.909, 8.489], [-6.392, 8.664, 8.498], [-0.008, 0.352, 9.803], [-4.425, 13.529, 9.849], [-0.004, 4.434, 9.875], [0.053, 8.566, 9.905], [-0.033, 12.685, 9.973], [-4.245, 8.185, 10.02], [-4.549, 15.692, 11.486], [-0.0, 2.364, 11.526], [0.105, 6.45, 11.583], [0.565, 10.563, 11.614], [-4.858, 5.982, 11.722], [-2.95, 9.436, 11.93], [-5.235, 12.19, 11.927], [2.789, 9.665, 13.789], [2.374, 5.771, 13.804], [-0.636, 8.687, 13.853], [-1.003, 4.823, 13.936], [-6.776, 10.634, 13.942], [-2.87, 15.305, 13.956], [-0.056, 12.487, 14.029], [-3.914, 7.692, 14.132], [-3.419, 11.472, 14.124], [1.587, 7.742, 14.896], [-8.0, 8.642, 14.94], [-2.22, 2.889, 14.968], [1.132, 3.91, 14.983], [-1.751, 6.725, 15.037], [-1.253, 10.574, 15.092], [-4.128, 13.5, 15.103], [-4.698, 9.618, 15.163], [-5.143, 5.714, 15.178], [0.255, 1.002, 15.688], [1.222, 8.702, 15.703], [0.756, 4.921, 15.741], [-4.556, 14.538, 15.768], [-2.586, 3.884, 15.769], [-2.118, 7.734, 15.814], [-5.075, 10.669, 15.858], [-5.532, 6.767, 15.865], [-1.63, 11.569, 15.873], [-0.456, 2.968, 16.939], [0.006, 6.831, 16.976], [-5.784, 12.643, 16.998], [3.352, 7.83, 16.974], [0.524, 10.646, 17.004], [-3.326, 5.804, 17.027], [-6.266, 8.744, 17.02], [-2.863, 9.669, 17.058], [-2.394, 13.52, 17.075], [2.166, 5.956, 18.35], [-6.983, 10.722, 18.353], [-3.148, 15.51, 18.368], [-0.69, 8.781, 18.357], [-1.164, 4.922, 18.34], [2.661, 9.782, 18.336], [-3.62, 11.647, 18.389], [-4.082, 7.792, 18.375], [-0.217, 12.595, 18.381], [1.772, 6.962, 19.043], [1.289, 3.098, 19.032], [-7.86, 7.891, 19.034], [-1.111, 9.778, 19.051], [-1.577, 5.926, 19.03], [-2.06, 2.127, 19.049], [-4.026, 12.676, 19.044], [-4.499, 8.81, 19.039], [-4.967, 4.961, 19.048], [-5.215, 10.788, 20.332], [-5.694, 6.932, 20.334], [-1.853, 11.726, 20.344], [0.565, 5.061, 20.319], [0.08, 1.212, 20.33], [-4.728, 14.659, 20.332], [-2.319, 7.882, 20.326], [-2.809, 4.077, 20.338], [1.039, 8.906, 20.342], [-5.924, 12.78, 21.617], [-6.411, 8.905, 21.626], [-2.583, 13.694, 21.618], [-0.172, 7.021, 21.617], [-0.648, 3.188, 21.618], [3.206, 7.992, 21.632], [-3.062, 9.836, 21.624], [-3.554, 6.044, 21.624], [0.288, 10.863, 21.633], [2.325, 5.158, 22.28], [-6.801, 9.934, 22.288], [-2.964, 14.714, 22.297], [-0.587, 8.017, 22.317], [-1.071, 4.201, 22.287], [2.788, 9.008, 22.301], [-3.464, 10.844, 22.309], [-3.953, 7.039, 22.333], [-0.126, 11.868, 22.319]]}, "structure_relaxed_in_r2scan": {"lattice_angstrom": [[4.324, 8.647, 0.0], [-8.647, 8.647, 0.0], [-1.164, -5.061, 42.236]], "species": ["Y", "Y", "Y", "Y", "Y", "Y", "Y", "Y", "Y", "C", "C", "C", "C", "C", "C", "C", "C", "C", "C", "C", "C", "C", "C", "C", "C", "C", "C", "Y", "Y", "Y", "Y", "Y", "Y", "Y", "Y", "Y", "Te", "Te", "Te", "Te", "Te", "Te", "Te", "Y", "Zn", "Zn", "Zn", "Zn", "Zn", "Te", "Te", "Zn", "Te", "Te", "Te", "Te", "Zn", "Zn", "Zn", "Zn", "Zn", "Zn", "Te", "Te", "Te", "Te", "Te", "Te", "Zn", "Zn", "Zn", "Zn", "Zn", "Zn", "Te", "Te", "Te", "Te", "Te", "Te", "Zn", "Zn", "Zn", "Zn", "Zn", "Zn", "Te", "Te", "Te", "Te", "Te", "Te", "Zn", "Zn", "Zn", "Zn", "Zn", "Zn", "Te", "Te", "Te", "Te", "Te", "Te", "Zn", "Zn", "Zn", "Zn", "Zn", "Zn", "Te", "Te", "Te", "Te", "Te", "Te", "Zn", "Zn", "Zn", "Zn", "Zn", "Zn", "Te", "Te", "Te", "Te", "Te", "Te", "Zn", "Zn", "Zn", "Zn", "Zn", "Zn", "Te", "Te", "Te", "Te", "Te", "Te", "Te", "Y", "Y", "Y", "Y", "Y", "Y", "Y", "Y", "Y", "C", "C", "C", "C", "C", "C", "C", "C", "C", "C", "C", "C", "C", "C", "C", "C", "C", "C", "Y", "Y", "Y", "Y", "Y", "Y", "Y", "Y", "Y", "C", "C", "C", "C", "C", "C", "C", "C", "C", "C", "C", "C", "C", "C", "C", "C", "C", "C", "Y", "Y", "Y", "Y", "Y", "Y", "Y", "Y", "Y", "C", "C", "C", "C", "C", "C", "C", "C", "C", "C", "C", "C", "C", "C", "C", "C", "C", "C"], "cartesian_positions_angstrom": [[2.263, 8.328, -18.672], [-1.591, 3.524, -18.649], [-1.147, 7.393, -18.657], [-0.653, 11.2, -18.617], [1.818, 4.413, -18.613], [-7.337, 9.196, -18.591], [-3.515, 14.025, -18.543], [-4.473, 6.348, -18.56], [-4.001, 10.207, -18.552], [1.093, 6.393, -17.501], [1.516, 10.266, -17.468], [0.629, 2.494, -17.435], [-4.236, 15.981, -17.373], [-1.86, 9.329, -17.396], [-5.219, 8.262, -17.374], [-2.315, 5.476, -17.398], [-4.715, 12.132, -17.311], [-1.348, 13.121, -17.332], [0.669, 7.461, -16.868], [0.232, 3.562, -16.773], [3.983, 8.381, -16.699], [1.13, 11.274, -16.709], [-5.613, 9.279, -16.63], [-2.716, 6.488, -16.645], [-2.246, 10.321, -16.604], [-5.116, 13.173, -16.605], [-1.762, 14.09, -16.554], [-0.492, 5.501, -15.766], [-1.02, 1.729, -15.692], [-0.067, 9.316, -15.696], [2.786, 6.486, -15.628], [-3.481, 8.412, -15.558], [-6.296, 11.159, -15.529], [-6.843, 7.396, -15.478], [-3.844, 4.502, -15.494], [-2.962, 12.205, -15.44], [-1.325, 3.87, -13.438], [-7.952, 9.504, -13.406], [0.601, 7.256, -13.413], [-4.655, 6.622, -13.339], [-4.174, 14.36, -13.182], [-4.231, 10.472, -13.171], [-0.395, 11.098, -13.192], [-2.035, 6.384, -11.977], [-6.413, 10.724, -11.686], [2.416, 6.48, -11.634], [1.735, 10.956, -11.59], [-2.296, 10.96, -11.458], [-2.32, 15.244, -11.541], [2.107, 4.278, -10.142], [2.288, 8.709, -10.141], [-4.25, 6.512, -10.133], [-2.024, 8.788, -9.961], [-6.428, 8.702, -9.913], [-2.209, 13.062, -9.894], [-2.192, 4.214, -9.771], [0.172, 8.647, -8.498], [-4.439, 13.012, -8.468], [0.004, 0.052, -8.436], [-4.202, 8.736, -8.405], [0.073, 4.281, -8.415], [-0.048, 12.908, -8.29], [0.018, 2.16, -6.859], [0.026, 6.487, -6.932], [0.008, 10.737, -6.846], [-4.318, 6.52, -6.877], [-4.33, 10.876, -6.881], [-4.349, 15.162, -6.917], [-6.486, 6.486, -5.35], [-6.486, 10.809, -5.35], [2.162, 6.486, -5.35], [-2.162, 2.162, -5.35], [-2.162, 6.486, -5.35], [-2.162, 10.809, -5.35], [-6.486, 8.647, -3.822], [-6.486, 12.971, -3.822], [2.162, 8.647, -3.822], [-2.162, 4.324, -3.822], [-2.162, 8.647, -3.822], [-2.162, 12.971, -3.822], [-4.324, 4.324, -2.293], [-4.324, 8.647, -2.293], [-4.324, 12.971, -2.293], [4.324, 8.647, -2.293], [0.0, 4.324, -2.293], [0.0, 8.647, -2.293], [-4.324, 6.486, -0.764], [-4.324, 10.809, -0.764], [-4.324, 15.133, -0.764], [0.0, 2.162, -0.764], [0.0, 6.486, -0.764], [0.0, 10.809, -0.764], [-2.162, 2.162, 0.764], [-2.162, 6.486, 0.764], [-2.162, 10.809, 0.764], [-6.486, 6.486, 0.764], [-6.486, 10.809, 0.764], [2.162, 6.486, 0.764], [-2.162, 4.324, 2.293], [-2.162, 8.647, 2.293], [-2.162, 12.971, 2.293], [-6.486, 8.647, 2.293], [-6.486, 12.971, 2.293], [2.162, 8.647, 2.293], [4.324, 8.647, 3.822], [0.0, 4.324, 3.822], [0.0, 8.647, 3.822], [0.0, 12.971, 3.822], [-4.324, 8.647, 3.822], [-4.324, 12.971, 3.822], [0.0, 2.162, 5.35], [0.0, 6.486, 5.35], [0.0, 10.809, 5.35], [-4.324, 6.486, 5.35], [-4.324, 10.809, 5.35], [-4.324, 15.133, 5.35], [-6.475, 6.472, 6.948], [-6.458, 10.814, 6.899], [2.158, 6.539, 6.836], [2.151, 10.842, 6.866], [-2.155, 6.444, 6.849], [-2.185, 10.75, 6.906], [2.157, 8.691, 8.354], [2.138, 4.402, 8.332], [-2.146, 8.537, 8.403], [-2.209, 4.325, 8.44], [-2.215, 12.902, 8.49], [-6.408, 8.676, 8.508], [-0.022, 0.364, 9.864], [-4.402, 13.504, 9.905], [0.006, 4.439, 9.884], [0.019, 8.58, 9.955], [-0.024, 12.704, 10.002], [-4.284, 8.226, 10.082], [-4.547, 15.671, 11.477], [-0.036, 2.393, 11.533], [0.082, 6.445, 11.567], [0.568, 10.596, 11.615], [-4.876, 6.013, 11.714], [-2.93, 9.452, 11.928], [-5.278, 12.171, 11.941], [2.787, 9.68, 13.828], [2.342, 5.791, 13.819], [-0.605, 8.699, 13.865], [-1.03, 4.812, 13.919], [-6.812, 10.646, 13.972], [-2.896, 15.332, 13.99], [-0.073, 12.505, 14.039], [-3.916, 7.713, 14.133], [-3.427, 11.479, 14.131], [1.598, 7.757, 14.905], [-7.994, 8.637, 14.988], [-2.226, 2.898, 14.994], [1.118, 3.915, 15.009], [-1.747, 6.718, 15.037], [-1.23, 10.562, 15.11], [-4.126, 13.487, 15.117], [-4.66, 9.625, 15.207], [-5.12, 5.719, 15.206], [0.243, 1.03, 15.692], [1.225, 8.719, 15.714], [0.739, 4.952, 15.733], [-4.569, 14.538, 15.757], [-2.607, 3.894, 15.783], [-2.114, 7.732, 15.803], [-5.073, 10.687, 15.862], [-5.522, 6.781, 15.864], [-1.624, 11.566, 15.869], [-0.457, 2.985, 16.923], [0.02, 6.85, 16.946], [-5.784, 12.658, 16.98], [3.364, 7.836, 16.939], [0.54, 10.648, 17.0], [-3.315, 5.812, 17.036], [-6.265, 8.751, 17.008], [-2.84, 9.674, 17.06], [-2.38, 13.515, 17.071], [2.162, 5.956, 18.339], [-6.978, 10.713, 18.347], [-3.139, 15.497, 18.36], [-0.69, 8.77, 18.354], [-1.165, 4.918, 18.327], [2.668, 9.767, 18.334], [-3.609, 11.638, 18.38], [-4.078, 7.782, 18.374], [-0.218, 12.578, 18.382], [1.769, 6.964, 19.026], [1.29, 3.096, 19.011], [-7.853, 7.884, 19.019], [-1.113, 9.765, 19.049], [-1.573, 5.923, 19.02], [-2.056, 2.12, 19.035], [-4.021, 12.671, 19.027], [-4.491, 8.809, 19.03], [-4.962, 4.955, 19.042], [-5.217, 10.787, 20.316], [-5.693, 6.924, 20.322], [-1.85, 11.716, 20.33], [0.558, 5.06, 20.291], [0.074, 1.203, 20.304], [-4.729, 14.653, 20.308], [-2.319, 7.872, 20.312], [-2.814, 4.075, 20.316], [1.03, 8.909, 20.32], [-5.93, 12.77, 21.591], [-6.417, 8.892, 21.611], [-2.59, 13.675, 21.599], [-0.173, 7.009, 21.586], [-0.656, 3.18, 21.581], [3.2, 7.978, 21.608], [-3.066, 9.823, 21.599], [-3.559, 6.031, 21.601], [0.281, 10.858, 21.601], [2.318, 5.155, 22.248], [-6.808, 9.931, 22.256], [-2.968, 14.702, 22.267], [-0.588, 8.009, 22.28], [-1.071, 4.201, 22.245], [2.786, 9.004, 22.264], [-3.468, 10.83, 22.282], [-3.96, 7.035, 22.298], [-0.131, 11.865, 22.288]]}}], "notes_on_the_results": {"notes": ["in cell 1 the two interfaces together are rich in the semiconductor's anions, as the search could choose among a face's endings and add atoms; a real contact with fewer to draw on could have another barrier", "a negative interface energy may mean that the two crystals gain by reacting, or may come from where a free chemical potential was put in its range. The barrier is that of the arrangements found, and another search could give a different one", "the search could add or remove atoms at the chemical potentials given, as if from a reservoir, and the interface energy includes what that gained; had the two crystals been their only source, with pure elements left over, the same cells would give 0.23 J/m², or less if those elements reacted in turn", "the calculated gap is 0.2 to 0.4 eV narrower than the measured one"]}, "run_times": ["structure search with the learned potential PET-MAD, 5 runs (144 to 225 atoms): 498 to 1,476 s each on 16 vCPUs (AMD EPYC, Intel Xeon).", "r²SCAN relaxation in our DFT code (222 atoms): 417 s on 60 vCPUs (AMD EPYC).", "r²SCAN single point in our DFT code (222 atoms): 482 s on 60 vCPUs (AMD EPYC)."]}